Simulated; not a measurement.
{"formula": "BiCoSe", "space_group": "P2_13", "property": "point defect", "of": {"defect": "interstitial H"}, "method": {"name": "r²SCAN supercell at one k-point, searched from several starting structures in PBEsol, corrected for its size, and set against HSE06's band edges", "program": "VASP 6.6.1, with our DFT code for the band edges and the permittivity, and pydefect 0.10.1 for the correction", "known_error": "Hydrogen's levels were 0.07 eV from measured ones on average in eight semiconductors; formation energies were 0.5 eV off for Schottky and Frenkel pairs, nearly all in halides, and a like calculation of neutral oxygen vacancies was 0.8 eV off."}, "notes": ["Charges from +1 to −1 were calculated, in a supercell of 48 atoms whose images lie 10.6 Å apart. There, at one mean-value k-point, away from Γ, VASP relaxed eleven defect structures with PBEsol, and then, with r²SCAN, the best at each charge that the defect held. A relaxation stops, often at its first step in the second functional, once it is predicted to gain under 4 meV more in the first or 8 meV in the second, and that gain is counted. One that runs out of steps may have up to 50 meV left. The size correction (after Kumagai and Oba) uses a static permittivity of 35, from our DFT code's perturbation theory with r²SCAN. That functional gives this crystal a direct gap of only 0.54 eV, so the permittivity is a rough one, from a coarse k-mesh that avoids the points of high symmetry.", "This method can miss carriers that trap themselves on low-spin Co in its oxides, so it may miss one on Co here, and a shallow level may in truth be deep.", "H₂ is taken as no richer than at 1000 K and 1 bar, and all else is at 0 K.", "Only its likeliest places were calculated, so a lower one may have been missed. Only the nearest neighbours are listed, so longer bonds may be left out. HSE06 may make the gap of a non-magnetic compound of Co far too wide, as it does pyrite's by over 1 eV, so levels may lie nearer one edge or both than is given. The edges' error also passes into the formation energies of charged states, and of those with a shallow or localised carrier.", "The remaining notes are on the crystal's structure and ground state.", "Without spin–orbit coupling, the gap in r²SCAN of a compound of Pb, Bi or Po can be far wider than the real one, as it is in PbTe and Bi₂Te₃.", "With spin–orbit coupling a gap in r²SCAN is usually too narrow, so it needn't be nearer the real one than the gap without.", "r²SCAN puts the magnetic metals Cr, Fe and Co too low in energy beside many of their compounds, so this crystal's energy above the hull may be too high."], "caution": "The crystal's structure or ground state is in some doubt; see the notes after the results.", "structure": {"cell": {"a": 6.133}, "sites": [["Bi", "4a", 0.3658, 0.3658, 0.3658], ["Co", "4a", 0.0172, 0.0172, 0.0172], ["Se", "4a", 0.6257, 0.6257, 0.6257]], "relaxed_in": "r²SCAN", "starting_structure": "a calculated one from the Alexandria database"}, "values": {"host_band_gap_eV": 0.82, "stable_charges": [1, 0], "transition_levels": [{"charges": "+1/0", "above_valence_band_eV": 0.79, "below_conduction_band_eV": 0.03, "kind": "shallow donor"}], "formation_energy_with_fermi_level_at_valence_band_top_eV": {"+1": 0.65, "0": 1.44}, "formation_energy_with_fermi_level_in_mid_gap_eV": 1.06, "growth_for_these_energies": {"favours_the_defect": "most", "chemical_potentials_from_elements_at_0_K_eV": {"H": -0.71}, "in_equilibrium_with": ["H₂ gas at 1000 K and 1 bar"]}}, "ground_state": {"method": "r²SCAN", "program": "our DFT code", "energy_above_hull_meV_per_atom": 115, "magnetic_order": "none"}, "notes_on_the_results": {"notes": ["Aligned by the mean electrostatic potential, HSE06's valence-band top lies 0.29 eV below r²SCAN's, and its conduction-band bottom 0.16 eV above r²SCAN's, whose gap is 0.37 eV with the supercell's settings. These values leave out spin–orbit coupling, which narrows the ground state's gap by 0.11 eV. Unless it is said below, a deep level stays put while those edges move, so its depth changes by that edge's shift.", "The level (+1/0) is shallow: no deeper state of its electron was found by a search that began in PBEsol, and a hydrogen-like model with a calculated band mass of 3.1 free-electron masses binds it by roughly 0.035 eV.", "At a charge of +1, it has 1 Co at 1.50 Å.", "The remaining notes are on the crystal's structure and ground state.", "Learned potentials relaxed some other structures of this formula and put them higher, and DFT didn't calculate them, so one may still be lower."]}, "run_times": {"this_property": ["Our DFT code, HSE06 single point with band energies (12 atoms, 54 k-points, bands at 3 k-points): 2.3 min on 16 vCPUs (Intel Xeon).", "Our DFT code, HSE06 single point (12 atoms, 54 k-points): 58 s on 16 vCPUs (Intel Xeon).", "Our DFT code, r²SCAN single point with band energies (12 atoms, 5×5×5 k-mesh, bands at 4 k-points): 24 s on 4 vCPUs (Intel Xeon).", "Our DFT code, r²SCAN DFPT permittivity and Born charges with their ground state (12 atoms, 32 k-points): 28 min on 4 vCPUs (Intel Xeon).", "Our DFT code, r²SCAN DFPT Γ-point phonons with their ground state (12 atoms, 32 k-points): 23 min on 16 vCPUs (Intel Xeon).", "pydefect, finite-size charge corrections, 11 runs: 2 to 3 s each on 4 vCPUs (AMD EPYC), summing to 30 s.", "Its runs, timed or not, include those on the perfect crystal, and any on an element, but not those behind its hull of competing phases."]}}